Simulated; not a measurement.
{"material": "amorphous SiO₂/largely crystalline HfO₂ with an oxide layer of 75% Mo and 25% Ta", "family": "dipole layers between amorphous silica and largely crystalline hafnia", "design": {"dopant": "Ta", "codopant": "Mo", "share": 75}, "added_cations_1e14_per_cm2": {"Mo": 5.44, "Ta": 1.81}, "method": "Learned potentials made this structure. NEP89 quenched the two films, and PET-MAD relaxed them, and then, with every mass set to 25 u, melted the middle of the stack at 5000 K, held it at 3200 K for 4.5 ps, cooled it to 1400 K in 9 ps and then to 100 K, and relaxed it. r²SCAN at 500 eV (PAW, Γ point, dipole correction) then relaxed it for up to 12 steps, towards 0.12 eV/Å. Atoms tagged 0 stayed where the potentials put them, and those tagged 2 moved as one body. The undoped stacks' and crystalline oxides' values were calculated beforehand in the DFT code, with the same PAW files. A threshold shift is the vacuum step of a blank, which is the same stack with a layer of HfO₂, less this stack's.", "check_against_measurements": "This method missed its check: for six elements, differences between mean shifts were 0.32 V off, where 0.25 was allowed and predicting no change gives 0.44. That supports a large change's direction, and not its size. The other quantities are unchecked. No measured shift was compared for Mo.", "limits": "There is no silicon channel, gate metal or fixed charge, and the layer was put at the interface by hand. The potentials have no explicit long-range electrostatics. PET-MAD's energies favour large dipoles more than r²SCAN's do, so it probably exaggerates differences between layers. The slab's free faces can set its gap. The melt's height is fixed by an assumed volume for each oxide, which the added thickness mostly repeats.", "note": "This is one small glass. Its step scatters from glass to glass by 0.6 to 1.2 V, depending on the layer, so only the mean of many is a prediction. A state's shares are as the DFT code divides it among the atoms, and another division would give other shares.", "zero_of_the_shifts": "The blank only adds HfO₂ to HfO₂, which should shift nothing, yet its vacuum step lies 0.26 ± 0.05 V from that of the stack with no layer, for an unknown cause. So the zero of these shifts is unsure by about that much, and those from the blank were mostly more negative than the measured ones.", "threshold_shift_of_all_cells_V": {"mean": -0.42, "standard_error": 0.08, "cells": 127, "mean_from_the_stack_with_no_layer": -0.156}, "r2SCAN": {"vacuum_step_hafnia_less_silica_eV": -1.184, "slab_gap_eV": 2.001, "highest_filled_state_shares": {"O": 0.95, "Si": 0.0, "Hf": 0.05, "Mo": 0.0, "Ta": 0.0}, "lowest_empty_state_shares": {"O": 0.38, "Si": 0.0, "Hf": 0.03, "Mo": 0.59, "Ta": 0.0}, "threshold_shift_V": 0.45, "largest_force_left_eV_per_angstrom": 0.119, "dopants": {"Mo": {"effective_coordination_number": 3.8, "oxygen_bond_angstrom": 1.773, "share_of_its_oxygens_on_Si": 0.09, "share_of_its_oxygens_on_Hf": 0.35}, "Ta": {"effective_coordination_number": 5.35, "oxygen_bond_angstrom": 1.975, "share_of_its_oxygens_on_Si": 0.09, "share_of_its_oxygens_on_Hf": 0.45}}, "Si_O_Si_bridges": 45, "oxygens_on_one_Si": 6, "O_O_bonds": 0}, "structure_from_the_learned_potentials": {"cell_angstrom": [10.5, 10.5, 31.0], "elements": "O O Si O O O O O O O Si O O O Si Si O O Si Si O O Si Si O O Si O Si Si O Si Si Si Si Si O Si Si O Si O Si O O O O O Si O O O O O O Si O O O O O O O Si O O Si O O O O O O Hf Hf Hf O O O Hf O O O O O Hf O O O Hf Hf Hf O O O Hf O O O O O Hf O O O O O O O Hf O O O O Hf O Hf O O Hf Hf O O O Hf O O O O O Hf O Hf Hf Hf Hf O Hf O O O Hf O Hf O O O O O O O O Mo Ta O O O O O Mo Mo Ta O O O O O O Mo O O O Mo Mo O", "tags": "1010001011010010111101101000001110001111111110101111000010000010000101112211222121112211111212222121121221212212111112122111222222211112111222211111111111111111111111111111111", "positions_angstrom": [[8.463, 8.873, 10.209], [10.096, 2.97, 6.303], [1.153, 9.707, 11.544], [10.276, 7.886, 8.426], [8.275, 9.634, 7.782], [0.673, 5.413, 7.544], [8.22, 4.731, 10.667], [6.567, 9.819, 5.638], [1.106, 6.322, 9.997], [1.184, 0.547, 12.461], [7.968, 6.648, 6.652], [4.856, 3.327, 13.468], [10.433, 0.871, 7.847], [6.603, 4.826, 8.644], [6.427, 7.197, 12.193], [10.237, 1.318, 6.292], [8.515, 9.859, 17.432], [1.776, 1.01, 15.053], [7.764, 1.616, 12.018], [2.229, 5.498, 10.827], [8.426, 7.992, 5.796], [3.658, 2.365, 11.352], [5.104, 2.841, 11.899], [3.906, 7.888, 8.202], [3.47, 6.456, 11.168], [9.047, 0.356, 5.668], [1.273, 0.52, 8.678], [5.052, 3.951, 6.822], [8.095, 9.594, 6.17], [8.754, 8.41, 8.734], [5.672, 4.072, 11.03], [3.799, 8.036, 11.222], [3.106, 2.737, 9.865], [2.573, 0.771, 6.138], [4.541, 2.48, 7.273], [5.128, 10.182, 6.303], [2.525, 8.877, 11.787], [0.39, 4.116, 12.611], [8.724, 9.12, 11.774], [7.768, 8.068, 12.538], [6.697, 5.065, 10.241], [5.096, 8.159, 12.207], [0.774, 1.299, 13.832], [2.714, 4.296, 9.86], [1.706, 4.988, 12.262], [2.347, 10.496, 7.574], [6.132, 1.609, 11.913], [4.578, 6.407, 8.053], [9.172, 3.489, 10.243], [10.478, 3.493, 11.174], [6.428, 6.595, 10.672], [8.348, 2.133, 10.577], [7.896, 7.128, 8.221], [5.435, 1.147, 6.985], [3.135, 2.264, 6.477], [9.962, 4.317, 7.265], [8.268, 0.098, 12.196], [4.354, 2.448, 8.879], [2.32, 7.533, 7.963], [6.473, 6.124, 6.294], [8.878, 5.3, 6.542], [1.109, 0.936, 5.458], [4.095, 8.512, 9.692], [0.96, 6.769, 8.438], [9.624, 3.639, 8.712], [4.681, 8.892, 7.188], [5.628, 5.337, 7.445], [1.846, 1.868, 9.383], [3.78, 10.468, 5.379], [10.318, 8.896, 12.019], [9.754, 5.053, 13.235], [1.015, 10.032, 9.942], [5.733, 5.684, 23.611], [6.988, 2.182, 25.192], [0.344, 5.608, 21.381], [0.276, 2.126, 21.303], [8.456, 5.686, 23.797], [5.734, 2.183, 23.61], [5.696, 0.433, 25.567], [7.714, 3.484, 19.531], [5.694, 7.439, 25.566], [2.043, 8.996, 21.128], [9.815, 0.478, 22.037], [8.114, 3.664, 15.548], [0.441, 3.935, 25.558], [9.572, 7.435, 24.085], [1.301, 2.7, 17.362], [9.855, 7.424, 21.877], [6.128, 2.373, 19.534], [8.043, 8.122, 16.494], [8.068, 5.169, 14.184], [6.99, 9.181, 25.192], [7.229, 3.573, 21.532], [3.208, 2.185, 23.806], [5.736, 9.18, 23.609], [9.571, 3.934, 24.084], [0.442, 0.434, 25.559], [9.945, 3.882, 21.966], [8.458, 9.184, 23.798], [2.176, 1.842, 21.35], [2.178, 6.098, 21.126], [4.32, 7.437, 24.096], [5.805, 9.798, 17.96], [8.138, 7.433, 25.615], [2.883, 3.935, 25.618], [4.622, 7.308, 21.978], [5.695, 3.937, 25.567], [8.478, 6.709, 15.23], [8.135, 3.935, 25.611], [1.733, 9.183, 25.192], [10.06, 6.116, 19.633], [0.441, 7.434, 25.559], [4.383, 0.518, 21.922], [6.469, 4.493, 18.038], [5.948, 5.52, 21.512], [6.311, 8.757, 15.503], [5.829, 2.112, 21.481], [0.484, 5.679, 23.602], [9.257, 4.098, 18.051], [1.734, 5.682, 25.191], [6.99, 5.685, 25.192], [4.711, 3.994, 21.9], [6.933, 0.419, 21.431], [0.938, 3.864, 19.932], [9.571, 0.435, 24.086], [3.206, 9.187, 23.806], [2.882, 0.435, 25.621], [3.207, 5.686, 23.805], [0.481, 2.182, 23.604], [8.137, 0.433, 25.614], [4.322, 0.435, 24.098], [7.086, 7.767, 21.105], [8.404, 7.232, 19.677], [0.083, 9.282, 21.38], [2.9, 0.261, 20.421], [4.322, 3.937, 24.095], [7.07, 1.035, 15.409], [5.881, 9.305, 21.511], [3.133, 0.924, 18.549], [0.483, 9.18, 23.604], [8.454, 2.184, 23.798], [1.735, 2.184, 25.19], [2.88, 7.435, 25.619], [3.319, 7.479, 20.396], [9.167, 1.875, 19.617], [5.442, 5.051, 15.74], [4.554, 7.32, 17.163], [0.722, 0.354, 19.891], [0.841, 10.181, 17.373], [3.906, 2.419, 16.14], [7.258, 7.214, 18.002], [6.516, 5.932, 13.191], [1.118, 8.291, 17.265], [9.688, 0.339, 18.509], [9.801, 0.851, 14.383], [8.16, 2.572, 13.27], [9.326, 1.633, 16.919], [1.135, 5.577, 17.441], [2.828, 4.748, 14.896], [4.252, 3.907, 15.098], [5.12, 5.578, 17.882], [2.516, 1.263, 16.815], [1.737, 7.965, 15.743], [0.775, 2.903, 13.609], [2.255, 7.894, 18.587], [3.738, 4.62, 17.713], [7.494, 5.465, 20.143], [4.415, 9.232, 20.103], [0.505, 4.189, 18.203], [9.943, 7.716, 17.38], [4.862, 6.115, 19.664], [9.34, 9.199, 19.728], [8.505, 1.903, 15.302], [5.006, 9.041, 16.703], [3.611, 10.084, 16.265]]}, "structure_after_r2SCAN": {"cell_angstrom": [10.5, 10.5, 31.0], "elements": "O O Si O O O O O O O Si O O O Si Si O O Si Si O O Si Si O O Si O Si Si O Si Si Si Si Si O Si Si O Si O Si O O O O O Si O O O O O O Si O O O O O O O Si O O Si O O O O O O Hf Hf Hf O O O Hf O O O O O Hf O O O Hf Hf Hf O O O Hf O O O O O Hf O O O O O O O Hf O O O O Hf O Hf O O Hf Hf O O O Hf O O O O O Hf O Hf Hf Hf Hf O Hf O O O Hf O Hf O O O O O O O O Mo Ta O O O O O Mo Mo Ta O O O O O O Mo O O O Mo Mo O", "tags": "1010001011010010111101101000001110001111111110101111000010000010000101112211222121112211111212222121121221212212111112122111222222211112111222211111111111111111111111111111111", "positions_angstrom": [[8.48, 8.897, 10.206], [10.096, 2.97, 6.303], [1.194, 9.676, 11.51], [10.276, 7.886, 8.426], [8.275, 9.634, 7.782], [0.673, 5.413, 7.544], [8.238, 4.698, 10.682], [6.567, 9.819, 5.638], [1.113, 6.324, 9.996], [1.298, 0.534, 12.388], [7.968, 6.648, 6.652], [4.96, 3.332, 13.469], [10.433, 0.871, 7.847], [6.603, 4.826, 8.644], [6.477, 7.168, 12.175], [10.237, 1.318, 6.292], [8.909, 9.638, 17.301], [1.994, 0.93, 14.956], [7.779, 1.602, 12.016], [2.249, 5.498, 10.806], [8.426, 7.992, 5.796], [3.672, 2.38, 11.363], [5.129, 2.84, 11.891], [3.906, 7.888, 8.202], [3.516, 6.431, 11.113], [9.047, 0.356, 5.668], [1.273, 0.52, 8.678], [5.052, 3.951, 6.822], [8.095, 9.594, 6.17], [8.754, 8.41, 8.734], [5.689, 4.07, 11.019], [3.84, 8.008, 11.208], [3.11, 2.73, 9.87], [2.573, 0.771, 6.138], [4.541, 2.48, 7.273], [5.128, 10.182, 6.303], [2.544, 8.818, 11.763], [0.467, 4.08, 12.602], [8.748, 9.119, 11.772], [7.808, 8.049, 12.526], [6.722, 5.059, 10.237], [5.132, 8.116, 12.201], [0.951, 1.275, 13.778], [2.708, 4.285, 9.845], [1.736, 5.013, 12.25], [2.347, 10.496, 7.574], [6.15, 1.601, 11.879], [4.578, 6.407, 8.053], [9.206, 3.47, 10.25], [10.524, 3.468, 11.165], [6.478, 6.598, 10.642], [8.395, 2.107, 10.586], [7.896, 7.128, 8.221], [5.435, 1.147, 6.985], [3.135, 2.264, 6.477], [9.962, 4.317, 7.265], [8.278, 0.087, 12.224], [4.354, 2.448, 8.879], [2.32, 7.533, 7.963], [6.473, 6.124, 6.294], [8.878, 5.3, 6.542], [1.109, 0.936, 5.458], [4.128, 8.514, 9.687], [0.96, 6.769, 8.438], [9.624, 3.639, 8.712], [4.681, 8.892, 7.188], [5.628, 5.337, 7.445], [1.851, 1.854, 9.401], [3.78, 10.468, 5.379], [10.344, 8.911, 12.021], [9.788, 4.924, 13.259], [1.031, 9.998, 9.916], [5.966, 5.49, 23.488], [7.221, 1.988, 25.069], [0.63, 5.393, 21.258], [0.534, 1.931, 21.202], [8.689, 5.492, 23.674], [5.967, 1.989, 23.487], [5.929, 0.24, 25.444], [8.011, 3.297, 19.451], [5.927, 7.245, 25.443], [2.323, 8.789, 20.999], [10.077, 0.269, 21.907], [8.21, 3.485, 15.6], [0.674, 3.741, 25.436], [9.805, 7.241, 23.962], [1.557, 2.516, 17.297], [10.091, 7.221, 21.732], [6.421, 2.208, 19.403], [8.426, 7.858, 16.405], [8.027, 4.874, 14.085], [7.223, 8.987, 25.069], [7.489, 3.342, 21.438], [3.441, 1.992, 23.683], [5.969, 8.986, 23.486], [9.803, 3.741, 23.961], [0.675, 0.24, 25.436], [10.18, 3.688, 21.837], [8.691, 8.99, 23.675], [2.43, 1.625, 21.25], [2.449, 5.908, 20.976], [4.553, 7.244, 23.974], [6.2, 9.802, 17.938], [8.37, 7.239, 25.492], [3.115, 3.741, 25.496], [4.837, 7.124, 21.846], [5.927, 3.743, 25.444], [8.467, 6.332, 15.227], [8.368, 3.741, 25.488], [1.966, 8.99, 25.069], [10.347, 5.916, 19.511], [0.673, 7.241, 25.436], [4.631, 0.304, 21.797], [6.778, 4.372, 17.951], [6.178, 5.334, 21.407], [6.71, 8.684, 15.495], [6.084, 1.925, 21.351], [0.717, 5.485, 23.48], [9.526, 3.939, 17.96], [1.967, 5.488, 25.068], [7.222, 5.491, 25.069], [4.955, 3.803, 21.777], [7.172, 0.218, 21.301], [1.224, 3.656, 19.862], [9.804, 0.242, 23.963], [3.439, 8.993, 23.683], [3.114, 0.241, 25.498], [3.439, 5.492, 23.682], [0.714, 1.989, 23.481], [8.37, 0.239, 25.491], [4.555, 0.242, 23.974], [7.309, 7.554, 21.09], [8.695, 7.038, 19.731], [0.372, 9.082, 21.274], [3.159, 0.071, 20.288], [4.555, 3.743, 23.972], [7.246, 0.86, 15.432], [6.104, 9.122, 21.392], [3.404, 0.794, 18.443], [0.716, 8.986, 23.481], [8.687, 1.99, 23.675], [1.968, 1.99, 25.068], [3.113, 7.241, 25.496], [3.58, 7.289, 20.238], [9.449, 1.672, 19.527], [5.774, 5.06, 15.604], [4.982, 7.3, 17.179], [1.016, 0.136, 19.765], [1.199, 10.056, 17.201], [4.146, 2.36, 16.03], [7.677, 7.094, 17.998], [6.575, 5.871, 13.12], [1.557, 8.197, 16.999], [10.004, 0.149, 18.397], [9.968, 0.844, 14.308], [8.159, 2.565, 13.275], [9.548, 1.466, 16.888], [1.467, 5.347, 17.367], [3.036, 4.804, 14.88], [4.444, 3.948, 15.119], [5.476, 5.486, 17.735], [2.82, 1.141, 16.694], [2.4, 7.891, 15.581], [0.961, 2.877, 13.568], [2.514, 7.72, 18.432], [4.084, 4.541, 17.419], [7.766, 5.269, 20.099], [4.678, 9.036, 19.935], [0.77, 4.009, 18.137], [10.432, 7.533, 16.844], [5.139, 5.907, 19.527], [9.647, 8.979, 19.612], [8.656, 1.767, 15.32], [5.425, 9.026, 16.678], [4.029, 10.06, 16.164]]}, "run_times": ["melt and quench of 2 cells with the learned potential PET-MAD, 64 runs (175 atoms): 2,414 to 6,155 s each on 4 vCPUs (AMD EPYC, Intel Xeon).", "r²SCAN relaxation, 128 runs (175 atoms): 132 to 1,248 s each on 16 vCPUs (AMD EPYC, Intel Xeon).", "HSE06 single point, 4 runs (175 atoms): 655 to 1,782 s each on 16 vCPUs (AMD EPYC, Intel Xeon)."]}